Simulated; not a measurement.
{"formula": "V4AlGeC2", "space_group": "P-6m2", "property": "orbital make-up of the electronic states", "method": {"name": "r²SCAN, with Löwdin's projections of the states", "program": "our DFT code", "known_error": "In our tests on 61 crystals, our DFT code and VASP agreed within 0.05 eV on a centre and 1 point on a share nine times in ten, but another choice of orbitals often changes a share by 10 to 60% of itself, and typically moves a centre by 0.1 eV, or by 0.3 for an early metal's d and 0.7 for a metal's p."}, "notes": ["Our DFT code projects the states on free atoms' orbitals, made orthogonal by Löwdin's method, and our own script averages over energy, so counts and shares are approximate.", "A shell's centre is the mean energy of the middle 80% of its filled states, over all its element's atoms, and its marks are the means around their 10% and 90% points. Its count includes its share of the bonds, so a formally empty shell has one too.", "Energies are from the Fermi level, and states are counted down to −17 eV. A shell may have gaps between its marks, so its centre is a mean and needn't be a level. Weight in a distant band can pull a mark far out, and the centre too.", "Densities of states are of both spins, and are converged to about 5%, except beside narrow peaks and in dips. Those at the Fermi level are averaged over about 0.1 eV, so beside a steep edge they take in its tail.", "The rest of the states lies in shells that aren't named, such as most elements' outer s, or in no orbital, as between the atoms. Most metals' empty p shells aren't projected on, so their neighbours' counts and shares take in part of that weight."], "structure": {"cell": {"a": 2.94, "c": 12.59}, "sites": [["V", "2g", 0, 0, 0.3433], ["V", "2h", "1/3", "2/3", 0.1696], ["Al", "1a", 0, 0, 0], ["Ge", "1d", "1/3", "2/3", 0.5], ["C", "2i", "2/3", "1/3", 0.2556]], "relaxed_in": "r²SCAN", "starting_structure": "a calculated one, made by putting other elements into a structure from the Materials Project or the Crystallography Open Database and relaxing it with the learned potential PET-OMat"}, "values": {"filled_shells": {"V 3d": {"electrons_per_atom": 3.9, "centre_eV": -2.71, "lower_mark_eV": -6.6, "upper_mark_eV": -0.4}, "Al 3p": {"electrons_per_atom": 2.3, "centre_eV": -3.36, "lower_mark_eV": -7.3, "upper_mark_eV": -1.4}, "Ge 4s": {"electrons_per_atom": 1.4, "centre_eV": -9.31, "lower_mark_eV": -12.1, "upper_mark_eV": -4.9}, "Ge 4p": {"electrons_per_atom": 2.9, "centre_eV": -4.11, "lower_mark_eV": null, "upper_mark_eV": -1.7}, "C 2p": {"electrons_per_atom": 3.3, "centre_eV": -4.68, "lower_mark_eV": -6.2, "upper_mark_eV": -3.4}}, "states_at_the_fermi_level_per_eV_per_atom": 0.42, "mean_states_per_eV_per_atom_in_ranges_from_the_fermi_level": {"−1.5 to 0 eV": 0.44, "−0.3 to 0 eV": 0.53, "0 to 0.3 eV": 0.56, "0 to 1.5 eV": 0.85}, "shares_at_the_fermi_level_percent": {"V 3d": 89, "Ge 4p": 5, "C 2p": 2, "Al 3p": 2, "the rest": 2}, "states_at_the_fermi_level_per_eV_per_atom_of_its_element": {"V 3d": 0.74, "Al 3p": 0.066, "Ge 4s": 0.003, "Ge 4p": 0.17, "C 2p": 0.035}}, "ground_state": {"method": "r²SCAN", "program": "our DFT code", "energy_above_hull_meV_per_atom": 4, "magnetic_order": "none"}, "notes_on_the_results": {"notes": ["Part of Ge 4p lies far down, among the s bands, which pull its lower mark down to −9.0 eV, so that isn't given as a value.", "Within 1.5 eV of the Fermi level the density of states, per eV and atom and averaged over about 0.1 eV, is highest (1.54) at +1.45 eV. Within 1.5 eV of the Fermi level it is lowest (0.32) at −1.25 eV."]}, "run_times": {"this_property": ["Our DFT code, r²SCAN single point with density of states (8 atoms, 588 k-points, 4,056-point k-mesh for the density of states): 48 s on 4 vCPUs (AMD EPYC)."]}}